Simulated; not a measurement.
{"series": "P on Te in 2H-MoTe₂", "what_changes": "the dopant's concentration, and with it the shape of its ordered array", "about": "These values are gathered from the members' own records, and the series may have further members that aren't given here. A pair of members is compared in the methods that have both. The methods disagree on it if two put it in opposite orders, each by more than any stated margin, and it's otherwise too close to tell if one is within that margin. Signs are counted likewise. A percentage is null where the mean size is within the margin. Agreement between methods doesn't show that they're right.", "quantities": [{"quantity": "free electrons for each dopant, with holes negative", "methods_and_checks": ["Plane-wave PAW calculations in VASP 6.6.1 (our patched build) of ordered supercells with the undoped lattice, on r²SCAN's structures (with rVV10 in a layered host), with no spin–orbit coupling. Our own script unfolds their bands onto the host's."], "members": [{"member": "1% of the Te sites (2.6×10²⁰ cm⁻³)", "note": "In r²SCAN, TASK and LAK it has a moment. In r²SCAN, TASK and LAK a band edge isn't well defined.", "r²SCAN": 0.0, "TASK": 0.0, "LAK": 0.0}, {"member": "1.56% of the Te sites (4.1×10²⁰ cm⁻³)", "note": "In r²SCAN, TASK and LAK it has a moment. In r²SCAN and TASK its carriers are neither clearly free nor clearly bound. In r²SCAN, TASK and LAK a band edge isn't well defined.", "LAK": 0.0}, {"member": "2.08% of the Te sites (5.4×10²⁰ cm⁻³)", "note": "In r²SCAN, TASK and LAK it has a moment. In r²SCAN, TASK and LAK its carriers are neither clearly free nor clearly bound. In r²SCAN, TASK and LAK a band edge isn't well defined."}, {"member": "6.25% of the Te sites (1.6×10²¹ cm⁻³)", "note": "In HSE06, r²SCAN, TASK and LAK its carriers are neither clearly free nor clearly bound. In HSE06, r²SCAN, TASK and LAK a band edge isn't well defined."}]}, {"quantity": "the gap between the cell's own filled and empty bands, at the undoped lattice, in eV", "methods_and_checks": ["Plane-wave PAW calculations in VASP 6.6.1 (our patched build) of ordered supercells with the undoped lattice, on r²SCAN's structures (with rVV10 in a layered host), with no spin–orbit coupling. Our own script unfolds their bands onto the host's. It's over the k-points that were run, and counts the dopant's own bands. It's negative where they overlap, and isn't given where the carriers are clearly free or a band is partly filled."], "members": [{"member": "1% of the Te sites (2.6×10²⁰ cm⁻³)", "note": "In r²SCAN, TASK and LAK it has a moment. In r²SCAN, TASK and LAK a band edge isn't well defined.", "r²SCAN": 0.209, "TASK": 0.217, "LAK": 0.233}, {"member": "1.56% of the Te sites (4.1×10²⁰ cm⁻³)", "note": "In r²SCAN, TASK and LAK it has a moment. In r²SCAN and TASK its carriers are neither clearly free nor clearly bound. In r²SCAN, TASK and LAK a band edge isn't well defined.", "r²SCAN": 0.189, "TASK": 0.195, "LAK": 0.215}, {"member": "2.08% of the Te sites (5.4×10²⁰ cm⁻³)", "note": "In r²SCAN, TASK and LAK it has a moment. In r²SCAN, TASK and LAK its carriers are neither clearly free nor clearly bound. In r²SCAN, TASK and LAK a band edge isn't well defined.", "r²SCAN": 0.101, "TASK": 0.098, "LAK": 0.131}, {"member": "6.25% of the Te sites (1.6×10²¹ cm⁻³)", "note": "In HSE06, r²SCAN, TASK and LAK its carriers are neither clearly free nor clearly bound. In HSE06, r²SCAN, TASK and LAK a band edge isn't well defined."}], "agreement": {"margin": 0.01, "all methods": {"on_each_member's_sign": {"agree": 3, "disagree": 0}, "on_each_pair's_order": {"agree": 3, "disagree": 0}}, "TASK against r²SCAN": {"on_each_member's_sign": {"agree": 3, "disagree": 0}, "on_each_pair's_order": {"agree": 3, "disagree": 0}, "mean_difference": 0.00367, "mean_absolute_difference_as_percent_of_the_mean_size": 3.4, "mean_absolute_difference_in_changes_between_members_as_percent_of_their_mean_size": 10.2}, "LAK against r²SCAN": {"on_each_member's_sign": {"agree": 3, "disagree": 0}, "on_each_pair's_order": {"agree": 3, "disagree": 0}, "mean_difference": 0.0267, "mean_absolute_difference_as_percent_of_the_mean_size": 16.0, "mean_absolute_difference_in_changes_between_members_as_percent_of_their_mean_size": 5.6}}}, {"quantity": "the lattice's mean linear strain over the dopants' density, in Å³", "methods_and_checks": ["r²SCAN+rVV10 in VASP 6.6.1 (our patched build): the stress of an ordered supercell, relaxed at the undoped lattice, over the host's stiffness. Against measured lattices, for 17 dopants in Si, Ge, diamond, GaAs, GaSb and two oxides, the median error in the strain over the dopants' density was 0.25 Å³, or 9%, with every sign right, which passed our check. In those oxides, Nb's in SrTiO₃ was 1% too large, and Sn's in In₂O₃ 37% too small. It has no layered host."], "members": [{"member": "1% of the Te sites (2.6×10²⁰ cm⁻³)", "note": "In r²SCAN, TASK and LAK it has a moment. In r²SCAN, TASK and LAK a band edge isn't well defined.", "r²SCAN+rVV10": -3.47}, {"member": "1.56% of the Te sites (4.1×10²⁰ cm⁻³)", "note": "In r²SCAN, TASK and LAK it has a moment. In r²SCAN and TASK its carriers are neither clearly free nor clearly bound. In r²SCAN, TASK and LAK a band edge isn't well defined.", "r²SCAN+rVV10": -3.5}, {"member": "2.08% of the Te sites (5.4×10²⁰ cm⁻³)", "note": "In r²SCAN, TASK and LAK it has a moment. In r²SCAN, TASK and LAK its carriers are neither clearly free nor clearly bound. In r²SCAN, TASK and LAK a band edge isn't well defined.", "r²SCAN+rVV10": -3.56}, {"member": "6.25% of the Te sites (1.6×10²¹ cm⁻³)", "note": "In HSE06, r²SCAN, TASK and LAK its carriers are neither clearly free nor clearly bound. In HSE06, r²SCAN, TASK and LAK a band edge isn't well defined.", "r²SCAN+rVV10": -3.95}]}, {"quantity": "the strain across c over the dopants' density, in Å³", "methods_and_checks": ["r²SCAN+rVV10 in VASP 6.6.1 (our patched build): the stress of an ordered supercell, relaxed at the undoped lattice, over the host's stiffness. Against measured lattices, for 17 dopants in Si, Ge, diamond, GaAs, GaSb and two oxides, the median error in the strain over the dopants' density was 0.25 Å³, or 9%, with every sign right, which passed our check. In those oxides, Nb's in SrTiO₃ was 1% too large, and Sn's in In₂O₃ 37% too small. It has no layered host."], "members": [{"member": "1% of the Te sites (2.6×10²⁰ cm⁻³)", "note": "In r²SCAN, TASK and LAK it has a moment. In r²SCAN, TASK and LAK a band edge isn't well defined.", "r²SCAN+rVV10": -1.51}, {"member": "1.56% of the Te sites (4.1×10²⁰ cm⁻³)", "note": "In r²SCAN, TASK and LAK it has a moment. In r²SCAN and TASK its carriers are neither clearly free nor clearly bound. In r²SCAN, TASK and LAK a band edge isn't well defined.", "r²SCAN+rVV10": -1.5}, {"member": "2.08% of the Te sites (5.4×10²⁰ cm⁻³)", "note": "In r²SCAN, TASK and LAK it has a moment. In r²SCAN, TASK and LAK its carriers are neither clearly free nor clearly bound. In r²SCAN, TASK and LAK a band edge isn't well defined.", "r²SCAN+rVV10": -1.46}, {"member": "6.25% of the Te sites (1.6×10²¹ cm⁻³)", "note": "In HSE06, r²SCAN, TASK and LAK its carriers are neither clearly free nor clearly bound. In HSE06, r²SCAN, TASK and LAK a band edge isn't well defined.", "r²SCAN+rVV10": -1.45}]}, {"quantity": "the strain along c over the dopants' density, in Å³", "methods_and_checks": ["r²SCAN+rVV10 in VASP 6.6.1 (our patched build): the stress of an ordered supercell, relaxed at the undoped lattice, over the host's stiffness. Against measured lattices, for 17 dopants in Si, Ge, diamond, GaAs, GaSb and two oxides, the median error in the strain over the dopants' density was 0.25 Å³, or 9%, with every sign right, which passed our check. In those oxides, Nb's in SrTiO₃ was 1% too large, and Sn's in In₂O₃ 37% too small. It has no layered host."], "members": [{"member": "1% of the Te sites (2.6×10²⁰ cm⁻³)", "note": "In r²SCAN, TASK and LAK it has a moment. In r²SCAN, TASK and LAK a band edge isn't well defined.", "r²SCAN+rVV10": -7.38}, {"member": "1.56% of the Te sites (4.1×10²⁰ cm⁻³)", "note": "In r²SCAN, TASK and LAK it has a moment. In r²SCAN and TASK its carriers are neither clearly free nor clearly bound. In r²SCAN, TASK and LAK a band edge isn't well defined.", "r²SCAN+rVV10": -7.51}, {"member": "2.08% of the Te sites (5.4×10²⁰ cm⁻³)", "note": "In r²SCAN, TASK and LAK it has a moment. In r²SCAN, TASK and LAK its carriers are neither clearly free nor clearly bound. In r²SCAN, TASK and LAK a band edge isn't well defined.", "r²SCAN+rVV10": -7.77}, {"member": "6.25% of the Te sites (1.6×10²¹ cm⁻³)", "note": "In HSE06, r²SCAN, TASK and LAK its carriers are neither clearly free nor clearly bound. In HSE06, r²SCAN, TASK and LAK a band edge isn't well defined.", "r²SCAN+rVV10": -8.96}]}]}